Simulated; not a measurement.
{"formula": "Hf2GaC", "space_group": "R3m", "property": "relaxed structure and formation energy", "method": {"name": "r²SCAN", "program": "dft", "known_error": "On alloys and other crystals with few anions or none in our tests, it missed measured formation enthalpies by 0.05 eV per atom and volumes by 1.5% on average. Its competing phases and elements may have used any of our builds. Put on one zero, their energies agreed within 0.13 meV per atom in nine of ten, but about one magnetic run in fifty ended in another state."}, "notes": ["A learned potential took the relaxation's first steps, and DFT finished it. No distortion of lower symmetry was looked for, except any that an order of spins or orbitals brings, so the crystal may be unstable against one.", "The values with spin–orbit coupling rest on a further run, with no atom moved. All the others leave it out.", "The hull is built from a list of measured and predicted phases of these elements, in the same method. Most of those were relaxed by a learned potential and then loosely by DFT, which in a few left the potential's cell as it was.", "In our tests the cohesive energies of 22 transition metals missed by 0.4 eV per atom on average, and a compound carries its elements' errors in proportion.", "The states at the Fermi level are averaged over about 0.1 eV.", "A label such as Hf1 counts that element's sites, in the structure's order."], "structure": {"cell": {"a": 3.265, "c": 21.13}, "sites": [["Hf", "3a", 0, 0, 0], ["Hf", "3a", 0, 0, 0.2152], ["Ga", "3a", 0, 0, 0.4411], ["C", "3a", 0, 0, 0.6093]], "relaxed_in": "r²SCAN", "before_relaxation": {"source": "a calculated one from the Alexandria database", "space_group": "R3m", "cell": {"a": 3.277, "c": 21.299}, "sites": [["Hf", "3a", 0, 0, 0], ["Hf", "3a", 0, 0, 0.2163], ["Ga", "3a", 0, 0, 0.4417], ["C", "3a", 0, 0, 0.6096]]}}, "values": {"formation_energy_eV_per_atom": -0.808, "energy_above_hull_meV_per_atom": 58, "cohesive_energy_eV_per_atom": 6.6, "band_gap_eV": 0.0, "states_at_fermi_level_per_eV_per_atom": 0.22, "unenhanced_sommerfeld_coefficient_mJ_per_K2_per_mol_of_atoms": 0.51, "density_g_per_cm3": 11.2, "volume_Å3_per_atom": 16.26, "magnetic_order": "none", "formation_energy_with_spin_orbit_eV_per_atom": -0.81, "band_gap_with_spin_orbit_eV": 0.0, "states_at_fermi_level_with_spin_orbit_per_eV_per_atom": 0.22, "dimensions_of_bonding": 3, "is_polar": true, "nearest_neighbours_Å": {"Hf–C": 2.24, "Hf–Ga": 2.95}, "neighbours": {"Hf1": "3 C at 2.24 Å, 3 Ga at 2.96 Å and 9 Hf (3 at 3.13 and 6 at 3.27 Å)", "Hf2": "3 C at 2.28 Å, 3 Ga at 2.95 Å and 9 Hf (3 at 3.13 and 6 at 3.27 Å)", "Ga": "6 Hf (3 at 2.95 and 3 at 2.96 Å) and 6 Ga at 3.27 Å", "C": "6 Hf (3 at 2.24 and 3 at 2.28 Å) [CHf₆ octahedron]"}, "lowest_mixture_of_other_formulas": [{"formula": "Hf3GaC2", "space_group": "P6_3/mmc", "share_of_atoms": 0.75, "formation_energy_eV_per_atom": -0.954, "structure_is_from": "Alexandria"}, {"formula": "HfGa", "space_group": "I4_1/amd", "share_of_atoms": 0.25, "formation_energy_eV_per_atom": -0.604, "structure_is_by_analogy": true}], "energy_above_that_mixture_meV_per_atom": 58}, "notes_on_the_results": {"notes": ["Through its 3 C, each Hf shares edges with 3 Hf, and corners with 9 Hf (Hf–C–Hf 91 to 178°). That count leaves out Ga.", "The formation energy is relative to hcp Hf, α-Ga and graphite.", "Another structure of this formula, one built by analogy with a form of Hf₂InC, in space group P6_3/mmc, lies 38 meV per atom below the crystal. That structure has a formation energy of −0.846 eV per atom and 16.2 Å³ per atom, and is listed with 8 atoms in its primitive cell. On its own mesh of k-points, that structure's gap is zero in r²SCAN.", "The HfGa in the mixture lies 29 meV per atom below a measured form, which is in space group Pbcm (COD 1522450).", "No lower state came from starting with parallel spins."]}, "run_times": {"relaxation_and_ground_state": ["The learned potential PET-MAD, first guess at the structure, which DFT may not use (4 atoms): 12 s on 4 vCPUs (Intel Xeon).", "r²SCAN single point, 4 runs (4 atoms): from 7 s (578 k-points, light settings) to 11 s (578 k-points, spin-polarised, light settings) on 4 vCPUs (AMD EPYC), summing to 37 s.", "r²SCAN relaxation (4 atoms, 722 k-points, 5 steps): 15 s on 4 vCPUs (AMD EPYC).", "r²SCAN relaxation (4 atoms, 3,200 k-points, 4 steps): 14 s on 16 vCPUs (AMD EPYC).", "r²SCAN single point with band energies (4 atoms, 722 k-points, bands at 319 k-points): 17 s on 4 vCPUs (AMD EPYC).", "r²SCAN single point with density of states (4 atoms, 2,700 k-points): 24 s on 4 vCPUs (AMD EPYC).", "r²SCAN+SOC single point with density of states (4 atoms, 2,700 k-points): 23 s on 16 vCPUs (AMD EPYC).", "Together these used 17 vCPU-minutes."]}}